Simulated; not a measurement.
{"formula": "Cu2CdSnSe4", "space_group": "I-42m", "property": "relaxed structure and ground state", "method": {"name": "SCAN", "program": "VASP 6.6.1", "in_general": "The crystal is relaxed with density functional theory in VASP, a plane-wave PAW code, using SCAN, a meta-GGA functional, with spin. DFT starts from a learned potential's guess (PET-MAD or PET-OMat) where that lies near the starting structure, and from the starting structure too where the guess goes far. A few collinear magnetic orders are tried wherever a moment survives, and the relaxation keeps the starting symmetry unless such an order lowers it. All this is at 0 K, for perfectly ordered crystals, without zero-point energy, spin–orbit coupling, a Hubbard U or long-range dispersion forces. VASP gives the energies, forces and stresses, and our own optimiser moves the atoms and the cell, with the stress corrected for the finite cutoff."}, "values": {"volume_Å3_per_atom": 24.37, "density_g_per_cm3": 5.74, "formation_energy_eV_per_atom": -0.397, "band_gap_eV": 0.0, "magnetic_order": "none"}, "structure": {"cell": {"a": 5.83, "c": 11.473}, "sites": [["Cu", "4d", 0, 0.5, 0.25], ["Cd", "2a", 0, 0, 0], ["Sn", "2b", 0, 0, 0.5], ["Se", "8i", 0.245, 0.245, 0.359]], "relaxed_in": "SCAN", "starting_structure": "a measured one from the Crystallography Open Database", "before_relaxation": {"space_group": "I-42m", "cell": {"a": 5.834, "c": 11.404}, "sites": [["Cu", "4d", 0, 0.5, 0.25], ["Cd", "2a", 0, 0, 0], ["Sn", "2b", 0, 0, 0.5], ["Se", "8i", 0.2379, 0.2379, 0.3624]]}}, "measured": ["Measured at an unlisted temperature: a = 5.834 Å and c = 11.404 Å (Olekseyuk et al., Journal of Alloys and Compounds 340, 141, 2002; COD 1531985). The relaxed volume is 0.5% larger. In the measured cell, the relaxed fractional coordinates put every atom within 0.07 Å of its measured place."], "notes_on_the_results": {"notes": ["Relaxed Cu₂CdSnSe₄: space group I-42m, 8 atoms in the primitive cell, 24.37 Å³ per atom, 5.74 g/cm³", "Neighbours: Cu has 4 Se at 2.41 Å [CuSe₄ tetrahedron, angles 106 to 118°]. Cd has 4 Se at 2.65 Å [CdSe₄ tetrahedron, angles 105 to 112°]. Sn has 4 Se at 2.59 Å [SnSe₄ tetrahedron, angles 103 to 113°]. Se has 2 Cu at 2.41 Å, 1 Sn at 2.59 Å and 1 Cd at 2.65 Å.", "Formation energy: −0.397 eV per atom, from fcc Cu (space group Fm-3m), hcp Cd (space group P6_3/mmc), grey Sn (space group Fd-3m) and trigonal Se (space group P3_121).", "Magnetism: no moments. No lower state came from starting with parallel spins.", "Band gap (SCAN): none, or under 0.05 eV, as the valence and conduction bands touch or nearly do. The density of states at the Fermi level, averaged over about 0.1 eV, is under 0.02 per eV per atom."]}, "run_times": {"this_calculation": ["VASP, SCAN single point, 4 runs (8 atoms): from 2.8 min (147 k-points, light settings) to 5.3 min (147 k-points, spin-polarised, light settings) on 4 vCPUs, summing to 16 min.", "The learned potential PET-OMat, finite-difference Hessian to precondition DFT's relaxation (8 atoms): 7 s on 4 vCPUs (Intel Xeon).", "VASP, SCAN relaxation (8 atoms, 5×5×5 k-mesh, 3 steps): 5.9 min on 16 vCPUs (AMD EPYC).", "VASP, SCAN single point with band energies (8 atoms, 245 k-points, bands at 271 k-points): 13 min on 16 vCPUs (AMD EPYC).", "Together these used 6.0 vCPU-hours."]}}